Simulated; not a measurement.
{"formula": "AgGaO2", "space_group": "R-3m", "property": "point defect", "of": {"defect": "interstitial H"}, "method": {"name": "HSE06 supercell at one k-point, with the atoms relaxed from where r²SCAN left them after a search in PBEsol, and corrected for its size, with r²SCAN's changes of energy in a larger supercell of 140 atoms", "program": "VASP 6.6.1, with our DFT code for the band gap and the permittivities, and pydefect 0.10.1 for the correction", "known_error": "Hydrogen's levels were 0.09 eV from measured ones on average in eight semiconductors; those tests had no larger supercell and no relaxation in the hybrid."}, "notes": ["Charges from +1 to −1 were calculated, in a supercell of 72 atoms whose images lie 9.7 Å apart. There, at one mean-value k-point, away from Γ, VASP relaxed 14 defect structures with PBEsol, and then, with r²SCAN, the best at each charge that the defect held. A relaxation stops, often at its first step in the second functional, once it is predicted to gain under 4 meV more in the first or 8 meV in the second, and that gain is counted. One that runs out of steps may have up to 50 meV left. The size correction (after Kumagai and Oba) uses a static permittivity of 8.3 to 11.8 by axis.", "Only its likeliest places were calculated, so a lower one may have been missed. Only the nearest neighbours are listed, so longer bonds may be left out.", "A shallow level's depth isn't the hybrid's own, since the model takes its mass and permittivity from the study in r²SCAN.", "The remaining notes are on the crystal's structure and ground state.", "r²SCAN puts Cu's and Ag's filled d levels too high, so such a compound's gap is typically 0.8 to 1.5 eV too narrow, and can close."], "structure": {"cell": {"a": 2.984, "c": 18.626}, "sites": [["Ag", "3a", 0, 0, 0], ["Ga", "3b", 0, 0, 0.5], ["O", "6c", 0, 0, 0.1128]], "relaxed_in": "r²SCAN", "starting_structure": "a calculated one from the Open Quantum Materials Database"}, "values": {"host_band_gap_eV": 2.02, "stable_charges": [1, 0], "transition_levels": [{"charges": "+1/0", "above_valence_band_eV": 1.98, "below_conduction_band_eV": 0.04, "kind": "shallow donor"}]}, "ground_state": {"method": "r²SCAN", "program": "our DFT code", "energy_above_hull_meV_per_atom": 0, "magnetic_order": "none"}, "notes_on_the_results": {"notes": ["VASP then relaxed the perfect cell and three of the defect's structures in HSE06, on the same lattice. The perfect cell's atoms hardly moved. The valence-band top is the perfect cell's highest level, moved by r²SCAN's step from its k-point to the true top, and the gap of 2.0 eV is HSE06's by our DFT code.", "With r²SCAN, VASP also relaxed the states that are stable or nearly so in a larger supercell, of 140 atoms whose images lie 12.9 Å apart, and corrected them likewise. That changed their energies by 0.00 eV at +1. HSE06 wasn't run in that cell, and its energies at those charges are given the same changes.", "As the Fermi level rises through the gap, the defect's charge goes from +1 to 0. (+1/0) is shallow: no deeper state of its electron was found, and a hydrogen-like model with a calculated band mass of 0.36 free-electron masses binds it by roughly 0.044 eV. No negative state was found to be stable in the gap (though the crossing (+1/−1) lies only 0.35 eV inside the conduction band).", "Counting from the valence-band top, the study from r²SCAN's energies, in the same gap, has (+1/0) shallow, about 0.044 eV from the conduction-band bottom by a hydrogen-like model.", "At a charge of +1, it has 1 O at 0.98 Å.", "At a charge of −1 it can rearrange, but the best such structure that was found misses being stable by 0.75 eV where it comes nearest: it has 3 Ag at 1.80 Å.", "The defect's own relaxation in HSE06 gained 0.01 eV at +1, 0.00 eV at 0 and 0.02 eV at −1.", "From H₂ gas at 1000 K and 1 bar, whatever else that would form, H⁺ costs −0.23 eV with the Fermi level at the valence-band top."]}, "run_times": {"this_property": ["Our DFT code, r²SCAN single point (4 atoms, 256 k-points): 5 s on 4 vCPUs (AMD EPYC).", "Our DFT code, HSE06 single point with band energies (4 atoms, 432 k-points, bands at 1 k-point): 19 s on 16 vCPUs (AMD EPYC).", "Our DFT code, r²SCAN single point with band energies (4 atoms, 400 k-points, bands at 4 k-points): 6 s on 4 vCPUs (AMD EPYC).", "Our DFT code, r²SCAN DFPT Γ-point phonons, permittivity and Born charges with their ground state (4 atoms, 432 k-points, further k-points of its own for the field's response): 28 s on 4 vCPUs (AMD EPYC).", "pydefect, finite-size charge corrections, 17 runs: 2 to 4 s each on 4 vCPUs (Intel Xeon), summing to 41 s.", "Its runs, timed or not, include those on the perfect crystal, and the semilocal search for the defect's structures."]}}